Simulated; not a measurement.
{"formula": "MnPd12Pt3", "space_group": "P4/mmm", "property": "magnetic ground state among collinear orders", "method": {"name": "r²SCAN", "program": "dft", "known_error": "On metals of V to Ni other than oxides and halides in our tests, it told rightly whether a magnet has a net moment or is an antiferromagnet in 82 of 96, made strong magnets' net moments 14% too large on average, and gave moments to 13 of 22 that have no magnetic order. Its competing phases and elements may have used any of our builds. Put on one zero, their energies agreed within 0.13 meV per atom in nine of ten, but about one magnetic run in fifty ended in another state."}, "notes": ["The moments are spins alone, and a site's is that within a sphere whose radius is about 0.4 of its atom's shortest bond.", "A label such as Pd1 counts that element's sites, in the structure's order.", "The values with spin–orbit coupling rest on a further run, with no atom moved and the spins started along c. All the others leave it out.", "Moments that are too large can reverse the polarisation's sign, as they do in iron.", "In our tests r²SCAN made most magnetic metals' net moments too large, a few by over half. A weak moment can be several times too large, and even a large one may not be real."], "caution": "Some of these results are doubtful; see the notes after them.", "structure": {"cell": {"a": 3.901, "c": 15.742}, "sites": [["Mn", "1a", 0, 0, 0], ["Pd", "1c", 0.5, 0.5, 0], ["Pd", "1d", 0.5, 0.5, 0.5], ["Pd", "2h", 0.5, 0.5, 0.2484], ["Pd", "4i", 0, 0.5, 0.1234], ["Pd", "4i", 0, 0.5, 0.3752], ["Pt", "1b", 0, 0, 0.5], ["Pt", "2g", 0, 0, 0.2515]], "relaxed_in": "r²SCAN", "starting_structure": "a calculated one from the Alexandria database"}, "values": {"magnetic_order": "ferromagnetic", "kind_of_order_is_decided_in_this_method": true, "net_moment_μB_per_formula_unit": 8.98, "magnetisation_T": 0.44, "site_moments_μB": {"Mn": 4.19, "Pd1": 0.35, "Pd2": 0.34, "Pd3": 0.28, "Pd4": 0.31, "Pd5": 0.35, "Pt1": 0.39, "Pt2": 0.3}, "spin_polarisation_at_fermi_level_percent": -37, "with_spin_orbit": {"sizes_of_spin_moments_μB": {"Mn": 4.19, "Pd": {"from": 0.2, "to": 0.31}, "Pt": 0.19}, "net_spin_moment_μB_per_formula_unit": 7.51}, "without_it_on_the_same_k_points": {"sizes_of_spin_moments_μB": {"Mn": 4.19, "Pd": 0.32, "Pt": {"from": 0.29, "to": 0.4}}, "net_spin_moment_μB_per_formula_unit": 8.9}, "list_of_orders": [{"order": "parallel spins", "energy_meV_per_magnetic_atom": 0}, {"order": "spins opposed in none of the Mn–Mn pairs at 3.91 Å and half at 15.65 Å", "energy_meV_per_magnetic_atom": 16.8}, {"order": "spins opposed in none of the Mn–Mn pairs at 3.91 Å and all at 15.65 Å", "energy_meV_per_magnetic_atom": 30}, {"order": "spins opposed in all of the Mn–Mn pairs at 3.91 Å and none at 15.65 Å", "energy_meV_per_magnetic_atom": 45}]}, "ground_state": {"method": "r²SCAN", "program": "dft", "energy_above_hull_meV_per_atom": 21}, "notes_on_the_results": {"notes": ["By their coarse meshes of k-points, the list's energies can be several meV off.", "The polarisation is averaged over about 0.1 eV, and is negative since it favours the minority spin.", "This is the lowest state found from eight collinear starts. The list's distances and energies, per Mn, are from rougher runs with fewer k-points, on the structure relaxed from parallel spins. With the two compared states relaxed and with the full k-points, the best other state of short period (spins opposed in none of the pairs at 3.91 Å and all at 15.65 Å) lies 26 meV per Mn higher. An order that turns over less often, as with two layers up and two down, or unevenly, as with one spin in four, lies closer to parallel spins, at +12.9 meV per Mn with the full k-points, but isn't counted as the best other state. The list leaves out further states, from +47 up."]}}